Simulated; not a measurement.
{"formula": "FeIr4Ga3", "space_group": "P4/mmm", "property": "Mössbauer parameters", "of": {"nucleus": "193Ir"}, "method": {"name": "r²SCAN", "program": "dft", "known_error": "These runs use the DFT code's usual PAW data, as the ground state did."}, "notes": ["The hyperfine field rests on the calculated magnetic order, leaves out its orbital and dipolar parts, which can be as large, and isn't given as a value. It has hardly been tested at this nucleus, and may be several times off.", "Spin–orbit coupling is left out, which can move the gradients at and beside Ir. In our tests it moved some heavy elements' by next to nothing, and Bi's in Bi₂Se₃ by over half.", "The gradients are those of the magnetic state, whose order, uneven filling of the orbitals or slight distortion can give a site a gradient or an asymmetry that the structure's symmetry forbids.", "The remaining notes are on the crystal's structure and ground state.", "r²SCAN puts the magnetic metals Cr, Fe and Co too low in energy beside many of their compounds, so one that has been made can seem unstable, most of all where that element is among its competing phases.", "r²SCAN can give a metal moments that are too large, or that the real one lacks, and can choose the wrong order."], "caution": "The crystal's structure or ground state is in some doubt; see the notes after the results.", "structure": {"cell": {"a": 4.287, "c": 5.984}, "sites": [["Fe", "1a", 0, 0, 0], ["Ir", "4i", 0, 0.5, 0.2507], ["Ga", "1b", 0, 0, 0.5], ["Ga", "1c", 0.5, 0.5, 0], ["Ga", "1d", 0.5, 0.5, 0.5]], "relaxed_in": "r²SCAN", "starting_structure": "a calculated one from the Alexandria database"}, "values": {"sites": {"Ir": {"isomer_shift_mm_per_s": -1.04, "quadrupole_splitting_mm_per_s": 0.42, "Vzz_1e21_V_per_m2": 2.69, "asymmetry": 0.36, "Vzz_axis": "at right angles to c", "contact_hyperfine_field_T": null}}}, "ground_state": {"method": "r²SCAN", "program": "dft", "energy_above_hull_meV_per_atom": 6, "magnetic_order": "ferromagnetic", "kind_of_order_is_decided_in_this_method": false}, "notes_on_the_results": {"notes": ["The parameters are for atoms at rest. Velocities are for the γ ray of 73 keV. The splitting has the sign of eQVzz, for the ground level's tabulated quadrupole moment Q of +751 mb (Stone, IAEA, INDC(NDS)-0833, 2021).", "At Ir the calculation gives a contact hyperfine field of −44.3 T, counted as positive along the crystal's net spin moment.", "By Löwdin's projections in the DFT code, Ir's d orbitals hold 8.15 electrons, and dxy + dx²−y² − (dxz + dyz)/2 − dz² is −0.02, with z along the axis of Vzz. These counts move charge from anions to cations, so they compare only between sites with like neighbours, and to about 0.03 electron. A positive imbalance makes Vzz more positive, but uneven p orbitals, which aren't counted, often outweigh it.", "The isomer shift is against Ir metal, from the density at the nucleus by a straight line that is fitted to the measured shifts of 7 sites. So few sites make the known error itself unsure, and five of them are complex ions, which we calculated in salts of our own choice.", "The remaining notes are on the crystal's structure and ground state.", "The magnetic order is undecided, since the lowest states are too close to rank with confidence."]}, "run_times": {"this_property": ["r²SCAN single point with electric field gradients (8 atoms, 3,528 k-points, spin-polarised): 76 s on 16 vCPUs (Intel Xeon).", "r²SCAN single point with electric field gradients on a coarser k-mesh as a check (8 atoms, 1,694 k-points, spin-polarised): 80 s on 4 vCPUs (Intel Xeon).", "r²SCAN single point (8 atoms, 768 k-points, spin-polarised): 75 s on 4 vCPUs (AMD EPYC).", "Together these used 31 vCPU-minutes."]}}